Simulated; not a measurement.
{"material": "amorphous SiO₂/largely crystalline HfO₂ with an oxide layer of 75% Gd and 25% Lu", "family": "dipole layers between amorphous silica and largely crystalline hafnia", "design": {"dopant": "Gd", "codopant": "Lu", "share": 25}, "added_cations_1e14_per_cm2": {"Gd": 5.44, "Lu": 1.81}, "method": "Learned potentials made this structure. NEP89 quenched the two films, and PET-MAD relaxed them, and then, with every mass set to 25 u, melted the middle of the stack at 5000 K, held it at 3200 K for 4.5 ps, cooled it to 1400 K in 9 ps and then to 100 K, and relaxed it. r²SCAN in VASP at 420 eV (PAW, Γ point, dipole correction) then relaxed it for up to 12 steps, towards 0.12 eV/Å. Atoms tagged 0 stayed where the potentials put them, and those tagged 2 moved as one body. A threshold shift is the vacuum step of a blank, which is the same stack with a layer of HfO₂, less this stack's. The learned potential is poor for open 4f shells, so it melted Y in place of Gd, and only the DFT relaxation tells the two apart. There Gd is trivalent, with its 4f electrons held in the core, so their levels are left out of the gap. Our DFT code has no PAW file of Eu, Gd or Yb with 4f in the core, so VASP calculated these cells. The undoped ones are our DFT code's.", "check_against_measurements": {"summary": "This method missed its check against measured shifts twice. At first, against the stack with no layer, only three of La, Al, Y, Mg and Sc had the right sign, where four were asked. The blank was brought in after that, and Ti, Ta, Sr and three lanthanides were tried, the last with Y standing in for them in the melt. Differences between layers were then 0.32 V off (root mean square), where 0.25 was allowed and predicting no change gives 0.44. Against the blank, ten of the 11 shifts were too negative, and two of the three measured as positive weren't reproduced. The most negative shift was about twice the largest reported for it, and for the four new elements with negative measured shifts, differences were no better than predicting none. So the check supports a large change's direction, and not its size. Most measured doses are unknown, and two values are inferred from abstracts. The other elements, and the gap, thickness and energy, are unchecked.", "properties": {"threshold shift": {"bar": "missed, with differences between layers 0.32 V off, where 0.25 was allowed and predicting no change gives 0.44, and two of three measured positive shifts not reproduced", "least_change_taken_as_resolved": "0.75 V"}}}, "limits": "There is no silicon channel, gate metal or fixed charge, and the layer was put at the interface by hand. The potentials have no explicit long-range electrostatics. PET-MAD's energies favour large dipoles more than r²SCAN's do, so it probably exaggerates differences between layers. The slab's free faces can set its gap. The melt's height is fixed by an assumed volume for each oxide, which the added thickness mostly repeats.", "zero_of_the_shifts": "The blank only adds HfO₂ to HfO₂, which should shift nothing, yet its vacuum step lies 0.26 ± 0.05 V from that of the stack with no layer, for an unknown cause. So the zero of these shifts is unsure by about that much, and those from the blank were mostly more negative than the measured ones.", "cells": 128, "threshold_shift_V": {"mean": -0.464, "standard_error": 0.085}, "added_thickness_angstrom": {"mean": 2.63, "standard_error": 0.025}, "energy_per_cation_from_crystalline_oxide_eV": {"mean": -0.035, "standard_error": 0.032}, "single_cells_shifts_V": [-0.82, 0.23, -0.41, -0.24, -1.18, 0.24, -0.89, -3.15, -3.12, -0.98, 0.82, -0.59, -2.13, -1.06, 0.07, 0.69, -0.4, -0.52, 0.72, -0.28, -1.69, -1.33, 0.49, -0.52, -0.54, 0.94, 0.29, 0.28, 0.03, -1.05, -1.39, -0.75, -0.81, -0.11, 0.62, -0.45, -2.24, -1.52, -0.8, -0.52, -0.5, 0.09, 0.0, -3.34, -0.54, -0.4, -1.32, 0.33, -0.26, -0.95, -0.45, -0.89, -1.51, -0.31, 0.44, 0.46, -0.52, -0.73, 0.92, -2.67, 1.64, 0.55, -0.88, 0.58, -0.65, 0.47, -1.07, -0.59, -0.94, -0.31, -1.09, -0.13, 0.99, 0.39, -0.42, -1.18, -0.6, 1.28, -1.49, -1.15, -0.03, -1.43, 0.07, 0.43, 1.09, -0.81, 0.71, 0.78, -0.57, 0.2, -0.32, -0.26, 0.87, -1.35, -0.22, -0.9, 0.16, 0.3, 0.19, -1.33, -2.88, -0.12, -0.15, -0.94, 1.27, -0.67, 0.88, -0.61, 1.0, -0.35, -0.82, -1.24, -2.51, 0.39, -1.03, -0.87, -1.88, -1.35, 0.57, -0.13, -1.47, -1.26, -0.47, 0.76, -0.2, -0.65, 0.37, -1.79], "report": "Means over 128 cells, each ± its standard error. Learned potentials melted, quenched and relaxed them, and r²SCAN relaxed their middles further.\nThreshold shift from the blank: −0.46 ± 0.08 V. Single cells scatter by 0.96 V, with quartiles of −0.99, −0.46 and +0.25 V.\nThat is a dipole of −0.17 ± 0.03 D for each added cation, counted positive where the hafnia's side is positive.\nFrom the stack with no layer, the shift would be −0.20 ± 0.09 V. The check against measurements didn't settle which zero is better.\nFormal ionic charges on the same atoms, with no electronic screening, would give −0.66 ± 0.34 V from the blank.\nMeasured with Gd alone, in other stacks: about −0.35 V from a cap of unknown dose, though +0.11 V without the gate's silicon overlayer (Caraveo-Frescas et al., Applied Physics Letters, 2012).\nNo measured shift was compared for Lu.\nGd: effective coordination number 5.2, with Gd–O bonds of 2.29 Å. Of its oxygens, 45% also bind Si and 58% Hf. Its depths have a standard deviation of 2.0 Å.\nLu: effective coordination number 5.1, with Lu–O bonds of 2.18 Å. Of its oxygens, 45% also bind Si and 52% Hf. Its depths have a standard deviation of 1.9 Å.\nAgainst the stack with no layer, Si–O–Si bridges change by −2.8 ± 0.2 a cell, and oxygens on just one Si by +5.6 ± 0.4. Against the blank, whose HfO₂ itself opens about two bridges, they change by −0.8 ± 0.2 and +1.5 ± 0.4.\nThickness added to the stack with no layer: +2.63 ± 0.03 Å. The melt was held 2.71 Å taller, by an assumed 37.4 Å³ for each added cation with its oxygen, so this thickness mostly repeats an input.\nGap of the whole slab: no value, since fewer than two cells had a result in HSE06. r²SCAN's mean is 3.86 eV, against 4.02 in the blank.\nIn r²SCAN the highest filled state lies 92% on O, with 31% in the two unmelted outer layers. In r²SCAN the lowest empty state lies 57% on Hf, 23% on O, 12% on Gd, 6% on Si, with 60% in the two unmelted outer layers. A state's shares are of its weight inside VASP's PAW spheres, and another division would give other shares.\nEnergy to take in a cation from Gd₂O₃ (space group 206, relaxed in r²SCAN in VASP) and Lu₂O₃ (space group 206, relaxed in r²SCAN in VASP): −0.03 ± 0.03 eV. It includes what the fast quench leaves in the glass.\nThe learned potential is poor for open 4f shells, so it melted Y in place of Gd, and only the DFT relaxation tells the two apart. The undoped ones are our DFT code's.\nr²SCAN's root mean square force on the melted atoms was 0.31 eV/Å before it relaxed them. The largest force left in a cell has a median of 0.28 eV/Å, and is at most 2.55.", "run_times": ["melt and quench of 2 cells with the learned potential PET-MAD, 64 runs (164 atoms): 1,991 to 5,593 s each on 4 vCPUs (AMD EPYC, Intel Xeon).", "r²SCAN relaxation in VASP, 128 runs (164 atoms): 2,190 to 6,919 s each on 16 vCPUs (AMD EPYC, Intel Xeon).", "a step, with no result as it stopped with an error, 8 runs: 3,705 to 4,633 s each on 16 vCPUs (AMD EPYC, Intel Xeon)."]}